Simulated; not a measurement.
{"formula": "CaZnO2", "space_group": "Pna2_1", "property": "phonon spectrum", "method": {"name": "harmonic phonons by finite displacements in r²SCAN", "program": "The DFT code for the forces and phonopy 4.13 for the dynamical matrices, with our own scripts for the force constants, their interpolation and the sums", "known_error": "In our tests of r²SCAN on insulators without moments, the highest optical frequency at Γ, without any longitudinal shift, was typically 1.3% from the measured one (91 crystals) and the entropy at 298 K 1.2% (62), with nine in ten within about 6 and 4%, but one soft polar mode was 30% too low. Those tests had phonopy's usual interpolation, and not this one, which hasn't been tested against measurement. It's least sure for the softest sound waves, which it can make too stiff or too soft, and so for the displacements, above all in layers, chains or molecules."}, "notes": ["The force constants are from frozen waves at 8 distinct wavevectors, on a superlattice that is at least 10 Å across.", "The LO–TO splitting is from Born charges and ε∞ found by perturbation theory with r²SCAN.", "The optical frequencies at Γ are without the shift of the longitudinal modes.", "The sums over the modes are given whether or not the crystal survives to each temperature, and leave out anharmonicity and thermal expansion.", "An instability between the calculated wavevectors could be missed, as could a weak one to a uniform strain.", "The Debye temperature is that of a Debye spectrum with the same mean frequency, and can lie far from the usual one, which rests on the sound waves.", "Wavevectors q are in the reciprocal axes of the conventional cell.", "The remaining notes are on the crystal's structure and ground state.", "The gap in r²SCAN is typically 20 to 30% too narrow, by our tests."], "caution": "The crystal's structure or ground state is in some doubt; see the notes after the results.", "structure": {"cell": {"a": 6.136, "b": 7.158, "c": 5.151}, "sites": [["Ca", "4a", 0.1047, 0.1218, 0], ["Zn", "4a", 0.0729, 0.6293, 0.019], ["O", "4a", 0.047, 0.6073, 0.4016], ["O", "4a", 0.1031, 0.1405, 0.4508]], "relaxed_in": "r²SCAN", "starting_structure": "a calculated one from the Alexandria database"}, "values": {"has_imaginary_modes": false, "highest_frequency_cm-1": 614, "optical_frequencies_at_gamma_cm-1": [80, 112, 112, 123, 130, 138, 143, 144, 167, 180, 189, 190, 190, 214, 220, 236, 242, 260, 260, 272, 289, 290, 300, 314, 315, 372, 374, 386, 400, 405, 415, 419, 427, 429, 443, 445, 458, 458, 468, 477, 493, 521, 550, 553, 563], "highest_longitudinal_frequency_at_gamma_cm-1": 614, "frequencies_at_zone_boundary_cm-1": {"q = (1/2, 0, 0)": [43, 43, 78, 78, 82, 82, 136, 136, 149, 149, 153, 153, 163, 163, 194, 194, 204, 204, 228, 228, 264, 264, 285, 285, 299, 299, 314, 314, 381, 381, 389, 389, 411, 411, 426, 426, 437, 437, 460, 460, 473, 473, 528, 528, 546, 546, 571, 571], "q = (0, 1/2, 1/2)": [48, 48, 87, 87, 104, 104, 113, 113, 121, 121, 127, 127, 175, 175, 180, 180, 206, 206, 236, 236, 268, 268, 301, 301, 336, 336, 350, 350, 384, 384, 397, 397, 412, 412, 432, 432, 437, 437, 453, 453, 473, 473, 493, 493, 553, 553, 580, 580], "q = (0, 0, 1/2)": [53, 53, 81, 81, 92, 92, 97, 97, 119, 119, 135, 135, 165, 165, 175, 175, 177, 177, 267, 267, 280, 280, 302, 302, 340, 340, 352, 352, 390, 390, 393, 393, 414, 414, 419, 419, 445, 445, 452, 452, 483, 483, 484, 484, 559, 559, 559, 559], "q = (0, 1/2, 0)": [61, 61, 76, 76, 121, 121, 139, 139, 153, 153, 158, 158, 175, 175, 188, 188, 218, 218, 231, 231, 254, 254, 278, 278, 296, 296, 312, 312, 378, 378, 393, 393, 419, 419, 428, 428, 434, 434, 458, 458, 470, 470, 504, 504, 541, 541, 596, 596], "q = (1/2, 1/2, 0)": [70, 70, 90, 90, 107, 107, 110, 110, 151, 151, 164, 164, 184, 184, 210, 210, 212, 212, 216, 216, 244, 244, 271, 271, 297, 297, 309, 309, 383, 383, 402, 402, 405, 405, 419, 419, 434, 434, 454, 454, 498, 498, 501, 501, 560, 560, 574, 574], "q = (1/2, 1/2, 1/2)": [74, 74, 80, 80, 116, 116, 119, 119, 123, 123, 128, 128, 151, 151, 153, 153, 225, 225, 227, 227, 278, 278, 279, 279, 342, 342, 346, 346, 392, 392, 401, 401, 414, 414, 415, 415, 433, 433, 447, 447, 488, 488, 502, 502, 563, 563, 573, 573], "q = (1/2, 0, 1/2)": [76, 76, 76, 76, 115, 115, 115, 115, 122, 122, 122, 122, 135, 135, 135, 135, 218, 218, 218, 218, 301, 301, 301, 301, 347, 347, 347, 347, 395, 395, 395, 395, 406, 406, 406, 406, 445, 445, 445, 445, 498, 498, 498, 498, 563, 563, 563, 563]}, "dispersion_cm-1": {"(ζ, 0, 0)": {"ζ = 0": [0, 0, 0, 81, 112, 113, 123, 130, 138, 143, 144, 167, 180, 189, 190, 193, 214, 220, 236, 242, 260, 261, 272, 289, 290, 300, 314, 315, 372, 374, 400, 405, 406, 419, 427, 429, 443, 445, 455, 458, 468, 477, 493, 521, 550, 553, 558, 589], "ζ = 1/4*": [32, 42, 64, 81, 96, 103, 115, 128, 138, 141, 151, 164, 178, 182, 187, 192, 213, 219, 224, 236, 260, 267, 276, 289, 292, 303, 313, 314, 376, 378, 396, 396, 413, 414, 425, 428, 432, 443, 456, 465, 468, 475, 511, 524, 547, 554, 558, 584], "ζ = 1/2": [43, 43, 78, 78, 82, 82, 136, 136, 149, 149, 153, 153, 163, 163, 194, 194, 204, 204, 228, 228, 264, 264, 285, 285, 299, 299, 314, 314, 381, 381, 389, 389, 411, 411, 426, 426, 437, 437, 460, 460, 473, 473, 528, 528, 546, 546, 571, 571]}, "(0, ζ, 0)": {"ζ = 0": [0, 0, 0, 80, 112, 113, 123, 130, 138, 143, 144, 167, 180, 189, 190, 190, 214, 220, 236, 242, 260, 261, 272, 289, 291, 300, 315, 315, 372, 374, 386, 405, 415, 419, 422, 429, 441, 443, 458, 458, 466, 468, 493, 521, 536, 550, 563, 614], "ζ = 1/4*": [30, 40, 68, 92, 103, 109, 129, 134, 142, 147, 162, 170, 171, 181, 186, 198, 209, 221, 233, 239, 254, 259, 272, 287, 292, 300, 313, 314, 375, 378, 387, 400, 415, 423, 424, 429, 434, 445, 452, 458, 466, 476, 493, 516, 538, 544, 577, 609], "ζ = 1/2": [61, 61, 76, 76, 121, 121, 139, 139, 153, 153, 158, 158, 175, 175, 188, 188, 218, 218, 231, 231, 254, 254, 278, 278, 296, 296, 312, 312, 378, 378, 393, 393, 419, 419, 428, 428, 434, 434, 458, 458, 470, 470, 504, 504, 541, 541, 596, 596]}, "(0, 0, ζ)": {"ζ = 0": [0, 0, 0, 80, 112, 113, 123, 130, 138, 143, 144, 167, 180, 190, 190, 194, 214, 220, 236, 242, 260, 264, 272, 290, 300, 314, 315, 357, 374, 386, 397, 400, 415, 419, 427, 429, 440, 445, 458, 458, 468, 477, 493, 503, 549, 550, 553, 563], "ζ = 1/4*": [46, 51, 74, 89, 95, 106, 108, 110, 124, 134, 135, 153, 154, 161, 163, 188, 191, 223, 258, 263, 264, 280, 283, 300, 316, 332, 337, 356, 383, 387, 394, 398, 414, 415, 426, 428, 435, 444, 457, 458, 470, 478, 486, 498, 552, 554, 557, 563], "ζ = 1/2": [53, 53, 81, 81, 92, 92, 97, 97, 119, 119, 135, 135, 165, 165, 175, 175, 177, 177, 267, 267, 280, 280, 302, 302, 340, 340, 352, 352, 390, 390, 393, 393, 414, 414, 419, 419, 445, 445, 452, 452, 483, 483, 484, 484, 559, 559, 559, 559]}}, "density_of_states": {"bin_width_cm-1": 40, "percent_of_modes": [1, 5, 10, 11, 8, 5, 6, 7, 5, 8, 12, 8, 6, 4, 5, 0]}, "mean_frequency_cm-1": 302, "mean_frequency_by_element_cm-1": {"Ca": 232, "Zn": 181, "O": 397}, "debye_temperature_of_the_mean_frequency_K": 579, "widest_gap_cm-1": 15, "branch_groups": [{"branches": 28, "range_cm-1": [0, 357], "kinetic_energy_percent": {"Zn": 40, "Ca": 36, "O": 24}}, {"branches": 16, "range_cm-1": [372, 528], "kinetic_energy_percent": {"O": 85, "Ca": 10}}, {"branches": 4, "range_cm-1": [536, 614], "kinetic_energy_percent": {"O": 90}}], "zero_point_energy_meV_per_atom": 56.2, "vibrational_free_energy_meV_per_atom": {"50 K": 56, "100 K": 54, "200 K": 43, "298 K": 23, "600 K": -74, "1000 K": -260}, "vibrational_entropy_J_per_K_mol_atoms": {"50 K": 1.9, "100 K": 6.2, "200 K": 15.1, "298 K": 22.6, "600 K": 38.2, "1000 K": 50.5}, "isochoric_heat_capacity_J_per_K_mol_atoms": {"50 K": 3.7, "100 K": 9.1, "200 K": 16.8, "298 K": 20.4, "600 K": 23.6, "1000 K": 24.5}, "isochoric_specific_heat_at_298_K_J_per_g_K": 0.594, "mean_on_site_force_constant_N_per_m": {"Ca": 162, "Zn": 168, "O": 165}, "rms_displacement_along_one_axis_at_298_K_Å": {"Ca": 0.112, "Zn": 0.097, "O": 0.107}, "rms_displacement_along_one_axis_at_0_K_Å": {"Ca": 0.052, "Zn": 0.044, "O": 0.06}, "rms_displacement_by_axis_at_298_K_Å": {"Ca": {"a": 0.098, "b": 0.099, "c": 0.135}, "Zn": {"a": 0.097, "b": 0.091, "c": 0.104}, "O": {"a": 0.1, "b": 0.098, "c": 0.121}}}, "ground_state": {"method": "r²SCAN", "program": "dft", "energy_above_hull_meV_per_atom": 91, "magnetic_order": "none"}, "notes_on_the_results": {"notes": ["For the interpolation, each force constant, apart from the dipoles' part, which is summed by Ewald's method, is shared among its pair's periodic images, with weights that fall as the seventh power of their distance, and the shares are then adjusted to meet Born and Huang's conditions of rotational invariance and zero stress. That leaves the modes at the superlattice's own wavevectors as they were calculated.", "The zone's boundary is listed only where a wave doubles the cell. The softest mode there has 42% of its kinetic energy on Ca, 32% on Zn and 25% on O.", "The dispersion's lines are in the reciprocal axes of the conventional cell, and run from Γ up to the wave that doubles the primitive cell. A point with * is interpolated, which is least sure for the lowest branches, and can make a real mode imaginary, or an imaginary one real. At ζ = 0 the longitudinal modes have their shift for that direction.", "The remaining notes are on the crystal's structure and ground state.", "Another structure of this formula, one built by analogy with a form of SrZnO₂, in space group Pnma, lies 57 meV per atom below the crystal."]}, "run_times": {"this_property": ["r²SCAN single point (16 atoms, 96 k-points): 29 s on 4 vCPUs (AMD EPYC).", "r²SCAN single point, 108 runs: from 9 s (16 atoms, 96 k-points) to 36 s (32 atoms, 48 k-points) on 16 vCPUs (AMD EPYC), summing to 36 min.", "r²SCAN DFPT permittivity and Born charges with their ground state (16 atoms, 72 k-points, further k-points of its own for the field's response): 28 s on 16 vCPUs (AMD EPYC).", "phonopy, phonon spectrum and thermal properties from given force constants (16 atoms): 4 s on 4 vCPUs (AMD EPYC).", "phonopy, phonon spectrum and thermal properties from given force constants (16 atoms): 12 s on 1 vCPU (Intel Xeon).", "phonopy, phonon density of states from given force constants (16 atoms): 3 s on 1 vCPU (Intel Xeon).", "phonopy, phonon dispersion from given force constants (16 atoms): 1 s on 1 vCPU (Intel Xeon).", "Together these used 9.8 vCPU-hours."]}}